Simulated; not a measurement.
{"formula": "Cu2WO5", "space_group": "C2/m", "property": "effective masses", "method": {"name": "r²SCAN without spin–orbit coupling or phonons, as the bare bands' conductivity masses, averaged over each edge's carriers at 300 K", "program": "The DFT code and BoltzTraP2 26.3.1"}, "notes": ["A carrier's mass is the harmonic mean over directions.", "The distance to the next band is the least at one k-point, among the states within 0.1 eV of the edge.", "The moments are held in their order, which a real crystal may have lost at 300 K. Another order, even of nearly the same energy, can halve or double a heavy mass.", "The remaining notes are on the crystal's structure and ground state.", "r²SCAN can choose the wrong magnetic order, or give one to a crystal that really has none."], "caution": "Some of these results are doubtful; see the notes after them.", "structure": {"cell": {"a": 9.528, "b": 6.509, "c": 8.098, "beta": 121.19}, "sites": [["Cu", "4e", 0.25, 0.25, 0], ["Cu", "4i", 0.0577, 0, 0.198], ["W", "4i", 0.4089, 0, 0.6898], ["O", "4i", 0.1545, 0, 0.034], ["O", "4i", 0.2571, 0, 0.4403], ["O", "4i", 0.3198, 0, 0.8324], ["O", "8j", 0.0364, 0.275, 0.7511]], "relaxed_in": "r²SCAN", "starting_structure": "a calculated one from the Open Quantum Materials Database"}, "values": {"electron_mass_mₑ": 9.8, "electron_masses_by_direction_mₑ": {"along b": 8.3, "at 11° from the normal to the bc plane": 9.1, "at 11° from c": 13}, "electron_density_of_states_mass_mₑ": 7.4, "effective_density_of_conduction_states_at_300_K_per_cm3": 5.1e+20, "distance_to_the_next_conduction_band_of_its_spin_eV": 0.0, "hole_mass_mₑ": 5.5, "hole_masses_by_direction_mₑ": {"along b": 3.2, "at 4° from a": 6.7, "at 4° from the normal to the ab plane": 12}, "hole_density_of_states_mass_mₑ": 5.6, "effective_density_of_valence_states_at_300_K_per_cm3": 3.3e+20, "distance_to_the_next_valence_band_of_its_spin_eV": 0.03}, "ground_state": {"method": "r²SCAN", "program": "dft", "energy_above_hull_meV_per_atom": 69, "magnetic_order": "antiferromagnetic"}, "notes_on_the_results": {"notes": ["The gap of these bands, 1.08 eV, is well under HSE06's, 3.31, but HSE06 can overstate the gaps of such compounds, so either may be the nearer.", "The magnetic cell is twice as large as the crystal's primitive cell. That folds the bands, so the next band can be the same one, brought from another wavevector.", "The remaining notes are on the crystal's structure and ground state.", "In its magnetic order, a distortion shifts atoms by up to 0.02 Å, which is averaged out in the structure that is given.", "Without a U, the gap in r²SCAN of a compound with moments on an open d shell can be several times too narrow."], "on_the_method": {"known_error": "We have no test on magnets or on bands as narrow as its electrons' and holes', whose masses depend strongly on the functional, and whose real carriers often hop as small polarons."}}, "run_times": {"this_property": ["r²SCAN single point with band energies, 7 runs (32 atoms, 96 k-points, spin-polarised): from 1.7 min (bands at 75 k-points) to 8.6 min (bands at 288 k-points) on 16 vCPUs, summing to 28 min.", "BoltzTraP2, band interpolation and Boltzmann transport (32 atoms, 18 bands, 369 irreducible k-points): 7 s on 4 vCPUs (AMD EPYC).", "Together these used 7.6 vCPU-hours."]}}